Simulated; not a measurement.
{"formula": "Cs3KCu2As2", "space_group": "Pm", "property": "spin–orbit splittings at the band edges", "method": {"name": "r²SCAN with spin–orbit coupling", "program": "dft", "known_error": "In our tests on 11 semiconductors with no atom heavier than tellurium, r²SCAN's split-off energies were typically 5% under the measured ones (in Carrier and Wei, arXiv:cond-mat/0403409), while its gaps are usually too narrow, and its spin splittings have had only one test against measurement (Sakano et al., arXiv:1205.3005)."}, "notes": ["The bands, and so the gap, were made self-consistent with spin–orbit coupling, with no atom moved.", "Coordinates of k are in the reciprocal axes of the conventional cell."], "caution": "The crystal's structure or ground state is in some doubt; see the notes after the results.", "structure": {"cell": {"a": 6.254, "b": 6.167, "c": 7.125, "beta": 110.32}, "sites": [["Cs", "1a", 0, 0, 0], ["Cs", "1a", 0.3575, 0, 0.6806], ["Cs", "1b", 0.1023, 0.5, 0.3389], ["K", "1b", 0.7605, 0.5, 0.6531], ["Cu", "2c", 0.5516, 0.2432, 0.1785], ["As", "1a", 0.7583, 0, 0.4198], ["As", "1b", 0.3761, 0.5, 0.936]], "relaxed_in": "r²SCAN+rVV10", "starting_structure": "a calculated one from the Open Quantum Materials Database"}, "values": {"r²SCAN_gap_without_the_coupling_eV": 1.04, "r²SCAN_gap_with_the_coupling_eV": 1.04, "valence_top_at": "near k = (0.02, 0, 0.02)", "conduction_bottom_at": "zone-boundary point k = (0, 0, 0.5)", "valence_spin_splitting_meV": 5, "valence_spin_splitting_coefficient_α_eV_Å": 0.08, "conduction_spin_splitting_meV": 0, "conduction_spin_splitting_coefficient_α_eV_Å": "under 0.05"}, "ground_state": {"method": "r²SCAN+rVV10", "program": "dft", "energy_above_hull_meV_per_atom": 13, "magnetic_order": "none"}, "notes_on_the_results": {"notes": ["Without the coupling, neither edge is a threefold level that lies clear of the other bands, so no split-off energy is given.", "Spins at the valence edge: the band's two branches lie 5.3 meV apart. The edge lies 0.034 Å⁻¹ from Γ, where time reversal makes them meet, and 1.0 meV higher than the band there. Near Γ they part by 2αk, with a linear coefficient α of 0.08 eV Å across [2 0 −3] and next to nothing along it. The spins mix Rashba's pattern with Dresselhaus's. Their component along any one axis makes up at most 57% of their squared length, with each direction of k weighted by its splitting squared. Rashba's pattern makes up 16% of the spins' squared length, with the same weights.", "Spins at the conduction edge: the band's two branches lie within 1 meV of each other. Near the zone-boundary point k = (0, 0, 0.5) they have no splitting that is linear in k, or one with a coefficient under 0.05 eV Å. The fit gives about 0.022, which is too small to be resolved here.", "The remaining notes are on the crystal's structure and ground state.", "The crystal's relaxation moved far from the starting structure.", "At its size, the gap in r²SCAN+rVV10 is typically 20 to 40% too narrow, by our tests, and can be under half the real one."]}, "run_times": {"this_property": ["r²SCAN single point, 2 runs (8 atoms): 15 s (36 k-points) and 43 s (150 k-points) on 4 vCPUs (Intel Xeon).", "r²SCAN single point with band energies, 2 runs (8 atoms, 36 k-points): 26 s (bands at 29 k-points) and 42 s (bands at 103 k-points) on 4 vCPUs (Intel Xeon).", "r²SCAN+SOC single point with band energies (8 atoms, 36 k-points, with a search for the band edges over many further k-points): 94 s on 16 vCPUs (Intel Xeon).", "Together these used 33 vCPU-minutes."]}}